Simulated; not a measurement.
{"formula": "Rb2PtF8", "space_group": "C2/m", "property": "a calculation that gave no result", "of": {"calculation": "a fit to the energies of spin orders", "settings": {"transition": "Néel"}}, "method": {"name": "a fit to the energies of spin orders, for the crystal as relaxed in r²SCAN", "program": "The DFT code for the ground state"}, "notes": ["The remaining notes are on the crystal's structure and ground state.", "The magnetic orders were compared without spin–orbit coupling, which is strong on Pt, and can change which is lowest.", "r²SCAN can choose the wrong magnetic order, or give one to a crystal that really has none."], "caution": "The crystal's structure or ground state is in some doubt; see the notes after the results.", "structure": {"cell": {"a": 11.564, "b": 8.287, "c": 5.065, "beta": 113.6}, "sites": [["Rb", "4i", 0.3288, 0, 0.7021], ["Pt", "2a", 0, 0, 0], ["F", "4i", 0.0964, 0, 0.7776], ["F", "4i", 0.4334, 0, 0.3029], ["F", "8j", 0.111, 0.1595, 0.2426]], "relaxed_in": "r²SCAN", "starting_structure": "a calculated one from the Alexandria database"}, "ground_state": {"method": "r²SCAN", "program": "dft", "energy_above_hull_meV_per_atom": 41, "magnetic_order": "antiferromagnetic", "kind_of_order_is_decided_in_this_method": false}, "notes_on_the_results": {"notes": ["It stopped with an error.", "The remaining notes are on the crystal's structure and ground state.", "Started from a learned potential's guess instead, DFT relaxes the crystal into another form, with space group C2/m and 17.62 Å³ per atom, which is 17 meV per atom lower, and which the energy above the hull doesn't count.", "Without a U, the gap in r²SCAN of a compound with moments on an open d shell can be several times too narrow.", "By the formula's charges, its Pt has four 5d electrons, and in an octahedron spin–orbit coupling usually leaves such an ion with no moment (J = 0). So the real crystal may well have no moments on Pt, and no order of them. In our tests K₂OsBr₆ and Ba₂YIrO₆ kept their moments even with the coupling, though both are really non-magnetic (Warzanowski et al., doi:10.1103/PhysRevB.108.125120, 2023; and Hammerath et al., arXiv:1707.06027, 2017)."]}, "run_times": {"this_calculation": ["r²SCAN single point, 10 runs (22 atoms, spin-polarised): from 14 s to 36 s (both of those: 48 k-points) on 16 vCPUs (Intel Xeon), summing to 3.4 min.", "UppASD, classical Heisenberg Monte Carlo temperature scan with the model's ground state, unfinished (2 spins and 2 couplings per cell, supercells of some thousands of spins): 7 s on 16 vCPUs (AMD EPYC).", "Together these used 57 vCPU-minutes."]}}